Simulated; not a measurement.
{"step": "Ti(N(CH3)2)2Cp(NH)* → Ti(N(CH3)2)Cp(NH)* + N(CH3)2*", "abbreviations": {"Cp": "cyclopentadienyl, C5H5"}, "face": "TiN(100)", "about": "Part of a network of reactions for the thermal atomic layer deposition of TiN on itself. The slab was cut from the crystal at rev-vdW-DF2's lattice (a = 4.230 Å), and is 6.4 Å thick, with its lowest 50% of atoms held and N and Ti outermost. In rev-vdW-DF2 it had the lowest surface energy of 6 endings with the film's own formula, of 6 low-index faces that aren't polar, each in its smallest cell. In rev-vdW-DF2's tests of this slab with Cl, CO and an adatom, a finer k-mesh than the energies' moved an energy of adsorption by up to 0.03 eV (1.4%), a wider cell (where the site was the same) by 0.010 eV (0.5%), and more held layers by 0.12 eV (6.2%), where the percentages are of those energies' mean size. Its low work function can bring the program's warning of density in the vacuum, but 7.5 Å more vacuum moved the energies of NH₃, NH₂ and Br by under 0.001 eV (0.1% of their binding). Vibrations are taken on a rigid slab, so by the reduced mass the stretch of a bond to one of its N, other than H's, can be a quarter or more too low.", "method": "Plane-wave PAW DFT in our DFT code. rev-vdW-DF2 made the structures and vibrations, from starts that learned potentials proposed, and r²SCAN+rVV10, optB88-vdW and RPBE are single points on those structures. optB88-vdW is close kin to rev-vdW-DF2, so their agreement shows little, and RPBE has no dispersion, so it binds large fragments too weakly. A star marks what is adsorbed. Each fragment is alone in its cell on a clean face, where a film that grows is crowded and rough. Energies are electronic, with no zero-point energy unless they say so. The slab is Ti60N60, with its lowest 60 atoms held, in a cell of 1.34 nm² by 25 Å, with a dipole correction. Its k-mesh is 2×2 shifted for structures and 2×2 shifted for energies, which are extrapolated from a Gaussian smearing of 0.2 eV. Each energy had a search for lower electronic states. rev-vdW-DF2's also tested for a magnet, and the other methods have spin only where it found one. Wavenumbers are with the slab held still, so by the reduced mass the stretch of a bond to one of its atoms is too low, by up to about half where that atom is much the lighter. Reactants and products are each at their lowest found, and apart, from runs that aren't among those timed here. Atoms count as bonded within 1.22 times the sum of their covalent radii plus 0.1 Å, and hollows of different stacking aren't told apart.", "search": "The learned potential PET-MAD began 18 scans and 40 guesses with the bonds half made, and refined the lowest, which it also tried at 24 other places. Another learned potential climbed from 32 copies of the lowest tops. DFT tried 2 of the lowest paths, and a lower one may exist. Moves between sites and conformers are taken to be faster than the step. One calculator jumped between all these structures, which is the likely cause of any warning on its trajectory's energy.", "known_errors": ["Against 15 barriers of small molecules on Ru, Rh, Ir and NiAl, derived from measurements (three are those of functionals that match molecular beams, one of them RPBE), the mean absolute error was 0.41 eV (46% of the mean size) in rev-vdW-DF2, 0.50 (55%) in r²SCAN+rVV10, 0.35 (39%) in optB88-vdW and 0.16 (18%) in RPBE. On average rev-vdW-DF2 put the 7 from the gas 0.56 eV (77%) too low, the 5 splittings on the surface 0.29 eV (31%) too low and the 3 recombinations 0.28 eV (22%) too high. In rev-vdW-DF2, 29 differences between them of over 0.2 eV (0.87 on average) were 58% off, and 86% had the right sign. So rev-vdW-DF2 missed our pass mark (0.2 eV and 25%, with differences under 50% off and 85% right in sign). RPBE met it. Trends between faces are barely tested. No measured case had a halogen, a precursor or a large ligand, or was on Mo or a silicide.", "In all 26 whole reactions that were checked against tabulated enthalpies (of metal halides, carbonyls and RuO₄), all four methods put the way from the gaseous precursor to the film too far uphill, by a mean 1.6 to 1.9 eV a molecule (47% to 57% of the mean size). Their spread doesn't show this error, and how it's shared among the steps is unknown.", "A random 162 steps were searched again on PET-MAD alone, about three times as hard and from another seed. In rev-vdW-DF2 its top was over 0.1 eV lower (about 14% of a typical barrier) in 24, and that much higher in 11. Only 10 of the lower ones were converged saddles that lead to the products, and those were at most 0.5 eV lower.", "As a test of the program alone, VASP made r²SCAN+rVV10 single points on the same structures for 1099 steps of smaller fragments without spin. Its barriers differed from our DFT code's by a mean 0.004 eV (0.6% of their mean size), and by at most 0.03."], "outcome": "The top is a saddle that was converged on DFT's forces, with a negative curvature along its mode. DFT relaxations from its two sides gave the structures before and after it. Those could stop at 0.05 eV/Å, so either may be a shelf and no true minimum.", "top_above_the_reactants_eV": {"r²SCAN+rVV10": 0.58, "RPBE": 0.25}, "reaction_energy_eV": {"rev-vdW-DF2": -0.68, "r²SCAN+rVV10": -0.65, "optB88-vdW": -0.64, "RPBE": -1.13, "range": "0.49 eV, 63% of their mean size (0.04 eV without RPBE)", "signs": "agree"}, "rates": {"about": "By transition-state theory, at kT/h over the highest in free energy of the top and the two sides, with no tunnelling, diffusion or count of equivalent paths. Where two fragments meet, a constant is per site, and is to be multiplied by both coverages. The adsorbate's atoms vibrate harmonically on a rigid slab, with imaginary modes and those under 50 cm⁻¹ raised to that, which understates the entropy of what is loosely bound.", "°C": [200, 300, 400], "forward": {"rev-vdW-DF2_zero_point_change_to_the_top_eV": 0.01, "rev-vdW-DF2_prefactor_over_the_top_at_300_°C_per_s": "1.1e+13", "log10_rate_constant_per_s": {"rev-vdW-DF2": [7.3, 8.3, 9.0], "r²SCAN+rVV10": [6.8, 7.9, 8.7], "optB88-vdW": [7.3, 8.3, 9.0], "RPBE": [10.3, 10.8, 11.1], "range": [3.5, 2.9, 2.4], "range_without_RPBE": [0.5, 0.4, 0.3]}}, "backward": {"rev-vdW-DF2_zero_point_change_to_the_top_eV": 0.01, "rev-vdW-DF2_prefactor_over_the_top_at_300_°C_per_s": "7.0e+11", "log10_rate_constant_per_s": {"rev-vdW-DF2": [-1.1, 1.2, 2.8], "r²SCAN+rVV10": [-1.3, 1.0, 2.6], "optB88-vdW": [-0.7, 1.5, 3.0], "RPBE": [-2.9, -0.4, 1.4], "range": [2.2, 1.9, 1.6], "range_without_RPBE": [0.6, 0.5, 0.4]}}}, "in_rev-vdW-DF2": {"apart": {"Ti(N(CH3)2)2Cp(NH)*": "Ti to 1 N and 4 Ti; N to 1 Ti (×3)", "Ti(N(CH3)2)Cp(NH)*": "Ti to 1 N and 4 Ti; N to 1 Ti (×2)", "N(CH3)2*": "N to 1 Ti"}, "along_the_path": {"before": {"eV_against_the_top_on_the_structures_mesh": -0.11, "parting_Ti1–N15_Å": 2.32, "bonded": "Ti to 1 N and 4 Ti; N to 1 Ti (×3)"}, "top": {"eV_against_the_top_on_the_structures_mesh": 0.0, "parting_Ti1–N15_Å": 2.72, "bonded": "Ti to 1 N and 4 Ti; N to 1 Ti (×3)"}, "after": {"eV_against_the_top_on_the_structures_mesh": -0.3, "parting_Ti1–N15_Å": 3.36, "bonded": "Ti to 1 N and 3 Ti; N to 1 Ti (×3)"}}, "at_the_top": {"bonds_to_the_slab_Å": {"Ti1–N(s)": [2.08], "Ti1–Ti(s)": [2.93, 2.98, 3.22, 3.35], "N6–Ti(s)": [2.23], "N15–Ti(s)": [2.1], "N30–Ti(s)": [1.97]}, "own_bonds_Å": {"Ti1–N6": 2.1, "C2–N6": 1.47, "N6–C7": 1.47, "C11–N15": 1.46, "N15–C16": 1.46, "Ti1–C20": 2.43, "Ti1–C22": 2.38, "C20–C22": 1.44, "C22–C24": 1.42, "C24–C26": 1.42, "C20–C28": 1.43, "C26–C28": 1.4, "Ti1–N30": 1.85}, "bader_charge_e": -0.83, "bader_charges_e": {"Ti1": 1.8, "C2": 0.3, "N6": -1.14, "C7": 0.31, "C11": 0.33, "N15": -1.11, "C16": 0.33, "C20": -0.23, "C22": -0.21, "C24": -0.09, "C26": -0.06, "C28": -0.06, "N30": -1.26}, "work_function_eV": {"clean": 3.18, "with_it": 3.67}, "d_band_centre_of_the_bonded_atoms_when_clean_eV": 0.79, "largest_move_of_a_slab_atom_Å": 0.23, "wavenumbers_cm-1": "77i 42 75 88 103 112 120 136 149 170 174 194 202 220 241 247 258 266 270 308 328 333 351 387 428 456 498 502 509 519 585 598 632 661 703 721 727 813 820 831 866 910 918 995 1009 1011 1013 1045 1053 1057 1059 1086 1096 1103 1106 1123 1180 1193 1243 1336 1352 1355 1363 1383 1389 1412 1414 1418 1422 1432 1436 1442 1447 1449 1463 2650 2761 2826 2848 2863 2882 2904 2910 2944 3045 3057 3100 3110 3115 3125 3146 3159 3422", "structure_Å": "Ti1 0.00 0.00 2.24; C2 2.38 1.88 2.86; H3 2.86 2.86 2.63; H4 2.31 1.81 3.97; H5 3.03 1.09 2.50; N6 1.06 1.81 2.23; C7 0.32 2.99 2.70; H8 0.30 3.02 3.81; H9 0.85 3.93 2.38; H10 -0.70 2.99 2.33; C11 1.89 -2.97 2.66; H12 0.90 -3.34 2.35; H13 2.65 -3.71 2.29; H14 1.96 -3.02 3.76; N15 2.16 -1.64 2.14; C16 3.47 -1.29 2.69; H17 4.19 -2.13 2.54; H18 3.90 -0.40 2.20; H19 3.44 -1.09 3.78; C20 -0.62 -1.59 3.96; H21 -0.50 -2.61 3.60; C22 0.40 -0.73 4.46; H23 1.47 -0.94 4.52; C24 -0.24 0.38 5.07; H25 0.27 1.22 5.53; C26 -1.64 0.18 5.01; H27 -2.40 0.87 5.37; C28 -1.88 -1.02 4.32; H29 -2.85 -1.43 4.07; N30 -1.65 0.81 2.04; H31 -2.36 1.03 2.74; Ti(s) -1.79 0.84 0.07; Ti(s) 1.17 1.59 0.01; Ti(s) -1.05 -2.13 -0.12; Ti(s) 1.93 -1.39 0.07; N(s) 0.07 -0.28 0.18"}}, "notes": ["Whatever has over nine atoms other than H is in a wider cell than the rest. Each energy is taken against its own cell's clean slab."], "run_times": ["a search for a fragment's poses with the learned potential PET-MAD (151 atoms): 1,274 s on 16 vCPUs (AMD EPYC).", "a search for a step's saddles with the learned potential PET-MAD (151 atoms): 1,731 s on 16 vCPUs (AMD EPYC).", "rev-vdW-DF2 search for a saddle and its ends in our DFT code, with the learned potential PET-MAD choosing the steps (151 atoms): 3,011 s on 16 vCPUs (Intel Xeon).", "rev-vdW-DF2 relaxation of a slab in our DFT code (120 atoms): 53 s on 16 vCPUs (AMD EPYC).", "rev-vdW-DF2 single point on a slab in our DFT code, with a search for lower electronic states, 3 runs (120 to 151 atoms): 85 to 949 s each on 16 vCPUs (AMD EPYC, Intel Xeon).", "r²SCAN+rVV10 single point on a slab in our DFT code, with a search for lower electronic states, 2 runs (120 to 151 atoms): 203 to 297 s each on 16 vCPUs (AMD EPYC, Intel Xeon).", "optB88-vdW single point on a slab in our DFT code, with a search for lower electronic states, 2 runs (120 to 151 atoms): 63 to 118 s each on 16 vCPUs (AMD EPYC).", "RPBE single point on a slab in our DFT code, with a search for lower electronic states, 2 runs (120 to 151 atoms): 45 to 84 s each on 16 vCPUs (Intel Xeon).", "searches for saddles and their ends with a learned potential, and not DFT (151 atoms): 22 s on one shared H100.", "rev-vdW-DF2 force constants of an adsorbate by finite differences in our DFT code, 6 runs (151 atoms): 577 to 3,068 s each on 16 vCPUs (AMD EPYC, Intel Xeon)."]}